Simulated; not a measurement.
{"formula": "Ga2Te5", "space_group": "Cmc2_1", "property": "one free layer's structure and bands, and the energy to peel it off the crystal", "method": {"name": "r²SCAN+rVV10, with HSE06 for the gap that is marked so", "program": "dft", "known_error": "In our tests its exfoliation energies lay within the wide scatter of measurements for three crystals and 35% under the one measurement for a fourth, the gaps of 11 monolayers were on average a fifth narrower than tunnelling spectra give on a substrate (which itself narrows them), and the ionisation energies of three dichalcogenides were within 0.15 eV of the usual values on a substrate, so that with the narrow gaps their affinities came out 0.4 to 0.6 eV too large, while wide-gap BN's ionisation energy was 1.5 eV too small. Those tests were all without HSE06."}, "notes": ["Here k is in the reciprocal vectors of the layer's cell.", "The layer's other figures leave out spin–orbit coupling.", "The shortest contact between the crystal's layers is Te–Te.", "The layer was relaxed with about 14 Å of vacuum between its images, keeping its symmetry, and wasn't tested for distortions or unstable vibrations. Its cell is converged to about 0.3% by its stress, with any steps made between relaxations in fixed cells.", "The space group and the ground state are the bulk crystal's, as are the sizes of the errors in the later notes, though their warnings about the method hold for the layer too.", "The remaining notes are on the crystal's structure and ground state.", "Without spin–orbit coupling, a narrow gap in r²SCAN+rVV10 of a compound of Sb, Te, Hg or Tl can be too wide as well as too narrow."], "caution": "Some of these results are doubtful; see the notes after them.", "values": {"exfoliation_energy_meV_per_Å2": 18.2, "exfoliation_energy_meV_per_atom": 87, "layer_band_gap_eV": 1.15, "layer_gap_is_direct": true, "layer_valence_top_at": "k = (0, 0.5)", "layer_conduction_bottom_at": "k = (0, 0.5)", "layer_band_gap_hse06_eV": 1.53, "layer_band_gap_with_spin_orbit_eV": 1.14, "layer_ionisation_energy_eV": 5.14, "layer_electron_affinity_eV": 3.99, "layer_magnetic_order": "none", "layer_thickness_between_outermost_nuclei_Å": 4.08, "layer_strain_when_freed_percent": {"least": -0.3, "greatest": 0.0}, "layer_spacing_in_the_crystal_Å": 6.78, "shortest_contact_between_layers_Å": 3.77}, "structure": {"free_layer": {"layer_group_in_its_standard_setting": "c2/m11", "cell": {"a": 4.152, "b": 8.297, "gamma": 104.49}, "columns": ["element", "x", "y", "height_Å"], "atoms": [["Ga", 0.8046, 0.6093, -1.057], ["Ga", 0.1954, 0.3907, 1.057], ["Te", 0.9518, 0.9037, -2.042], ["Te", 0.2058, 0.4117, -1.624], ["Te", 0.5, 0.0, 0.0], ["Te", 0.7942, 0.5883, 1.624], ["Te", 0.0482, 0.0963, 2.042]], "relaxed_in": "r²SCAN+rVV10"}, "bulk_crystal": {"cell": {"a": 4.163, "b": 16.073, "c": 13.551}, "sites": [["Ga", "4a", 0, 0.0042, 0], ["Ga", "4a", 0, 0.3868, 0.343], ["Te", "4a", 0, 0.014, 0.802], ["Te", "4a", 0, 0.1442, 0.5707], ["Te", "4a", 0, 0.239, 0.2692], ["Te", "4a", 0, 0.3083, 0.9193], ["Te", "4a", 0, 0.3969, 0.5416]], "relaxed_in": "r²SCAN+rVV10", "starting_structure": "a guess, made by putting other elements into another crystal's structure, and relaxing or resizing it with learned potentials"}}, "ground_state": {"method": "r²SCAN+rVV10", "program": "dft", "energy_above_hull_meV_per_atom": 8, "magnetic_order": "none"}, "notes_on_the_results": {"notes": ["Where the edges lie is less sure than the gap, since other valleys may come close.", "In HSE06, by the DFT code, at the same positions and without spin–orbit coupling, the layer's gap is 1.53 eV, direct or nearly so. The crystal's gap in HSE06 is 1.24 eV.", "In the DFT code's r²SCAN+rVV10, the layer's gap is 1.14 eV with spin–orbit coupling and 1.15 eV without.", "The remaining notes are on the crystal's structure and ground state.", "The crystal lies 8 meV per atom above another structure of this formula, one from the Materials Project in space group I4/m."]}, "run_times": {"this_property": ["r²SCAN+rVV10 single point, 4 runs: from 12 s (7 atoms, 18 k-points, cell with vacuum) to 48 s (14 atoms, 96 k-points) on 4 vCPUs (AMD EPYC), summing to 98 s.", "r²SCAN+rVV10 single point, 2 runs (14 atoms, 96 k-points): 18 to 22 s each on 16 vCPUs (AMD EPYC).", "r²SCAN+rVV10 relaxation in a fixed cell, 4 runs (7 atoms, 32 k-points, cell with vacuum): from 13 s to 20 s (both of those: 5 steps) on 16 vCPUs (AMD EPYC), summing to 67 s.", "r²SCAN+rVV10 single point with band energies, 2 runs (7 atoms, 18 k-points, bands at 36 k-points, cell with vacuum): 11 s each on 16 vCPUs (AMD EPYC).", "r²SCAN+rVV10 single point with band energies, 10 runs (7 atoms, 18 k-points, cell with vacuum): from 21 s (bands at 25 k-points) to 26 s (bands at 28 k-points) on 4 vCPUs (AMD EPYC), summing to 4.0 min.", "HSE06 single point with band energies, 2 runs (bands at 5 k-points): 29 s (7 atoms, 20 k-points) and 62 s (14 atoms, 40 k-points) on 32 vCPUs (AMD EPYC).", "r²SCAN+rVV10+SOC single point with band energies (7 atoms, 15 k-points, bands at 12 k-points, cell with vacuum): 18 s on 16 vCPUs (AMD EPYC).", "Together these used 1.8 vCPU-hours."]}}